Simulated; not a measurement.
{"formula": "Sc5In2Bi2", "space_group": "Cmce", "property": "relaxed structure and formation energy", "method": {"name": "r²SCAN+rVV10", "program": "our DFT code", "known_error": "On compounds with a large volume per atom in our tests, it missed measured formation enthalpies by 0.06 eV per atom and volumes by 1.7% on average. Its competing phases and elements may have used any of our builds. Put on one zero, their energies agreed within 0.13 meV per atom in nine of ten, but about one magnetic run in fifty ended in another state."}, "notes": ["A learned potential took the relaxation's first steps, and DFT finished it. No distortion of lower symmetry was looked for, except any that an order of spins or orbitals brings, so the crystal may be unstable against one.", "The values with spin–orbit coupling rest on a further run, with no atom moved and the spins started along c. All the others leave it out. In our tests on six compounds, our DFT code and VASP differed by 0.01 eV per atom on average in the coupling's effect on the formation energy.", "The hull is built from a list of measured and predicted phases of these elements, in the same method. Most of those were relaxed by a learned potential and then loosely by DFT, which in a few left the potential's cell as it was.", "In our tests the cohesive energies of 22 transition metals missed by 0.4 eV per atom on average, and a compound carries its elements' errors in proportion.", "Without spin–orbit coupling, which lowers free atoms of Tl, Pb, Bi and Po, the cohesive energy is too high.", "A label such as Sc1 counts that element's sites, in the structure's order.", "The formation energy is relative to hcp Sc (ferromagnetic in r²SCAN+rVV10, unlike the real metal; the moments lower that metal by about 40 meV per Sc atom), fcc In and rhombohedral Bi.", "Our list of phases has no other structure of this formula, so none was compared."], "caution": "Some of these results are doubtful; see the notes after them.", "values": {"formation_energy_eV_per_atom": -0.682, "energy_above_hull_meV_per_atom": 0, "cohesive_energy_eV_per_atom": 4.18, "band_gap_eV": 0.0, "states_at_fermi_level_per_eV_per_atom": null, "unenhanced_sommerfeld_coefficient_mJ_per_K2_per_mol_of_atoms": null, "density_g_per_cm3": 6.55, "volume_Å3_per_atom": 24.56, "magnetic_order": "ferromagnetic", "kind_of_order_is_decided_in_this_method": false, "net_moment_μB_per_formula_unit": 0.82, "formation_energy_with_spin_orbit_eV_per_atom": -0.671, "band_gap_with_spin_orbit_eV": 0.0, "states_at_fermi_level_with_spin_orbit_per_eV_per_atom": null, "dimensions_of_bonding": 3, "is_polar": false, "nearest_neighbours_Å": {"In–In": 2.9, "Sc–In": 2.93, "Sc–Bi": 3.02}, "neighbours": {"Sc1": "4 In (2 at 3.01 and 2 at 3.02 Å), 2 Bi at 3.04 Å and 8 Sc (4 at 3.47 and 4 at 3.48 Å)", "Sc2": "3 In (1 at 2.93, 1 at 3.03 and 1 at 3.04 Å), 3 Bi (1 at 3.02, 1 at 3.08 and 1 at 3.09 Å) and 4 Sc at 3.47 to 3.74 Å", "In": "1 In at 2.90 Å and 8 Sc at 2.93 to 3.04 Å", "Bi": "7 Sc at 3.02 to 3.09 Å"}, "lowest_mixture_of_other_formulas": [{"formula": "Sc5Bi3", "space_group": "Pnma", "share_of_atoms": 0.444, "formation_energy_eV_per_atom": -0.734, "structure_is_from": "the Materials Project"}, {"formula": "ScIn", "space_group": "P4/mmm", "share_of_atoms": 0.444, "formation_energy_eV_per_atom": -0.572, "structure_is_from": "the Materials Project"}, {"formula": "ScBi", "space_group": "P6_3/mmc", "share_of_atoms": 0.111, "formation_energy_eV_per_atom": -0.864, "structure_is_from": "our own calculations"}], "energy_above_that_mixture_meV_per_atom": -6}, "structure": {"cell": {"a": 14.816, "b": 7.724, "c": 7.727}, "sites": [["Sc", "4a", 0, 0, 0], ["Sc", "16g", 0.1316, 0.1667, 0.3341], ["In", "8f", 0, 0.1334, 0.6325], ["Bi", "8d", 0.2055, 0, 0]], "relaxed_in": "r²SCAN+rVV10", "before_relaxation": {"source": "a calculated one from the Alexandria database", "space_group": "Cmce", "cell": {"a": 14.928, "b": 7.778, "c": 7.77}, "sites": [["Sc", "4a", 0, 0, 0], ["Sc", "16g", 0.1319, 0.167, 0.3337], ["In", "8f", 0, 0.1341, 0.6332], ["Bi", "8d", 0.2059, 0, 0]]}}, "notes_on_the_results": {"notes": ["The relaxed crystal is itself among the listed phases, one from Alexandria.", "The magnetic order is undecided, since the lowest states are too close to rank with confidence. DFT often gives a metal weak moments that the real one lacks, so this one's may not be real.", "No value is given for the states at the Fermi level or the Sommerfeld coefficient, since the states vary too steeply with energy there for an average to describe them."]}, "run_times": {"relaxation_and_ground_state": ["The learned potential PET-MAD, first guess at the structure, which DFT may not use (18 atoms): 13 s on 4 vCPUs (Intel Xeon).", "Our DFT code, r²SCAN+rVV10 single point, 12 runs (18 atoms): from 29 s (90 k-points, spin-polarised, light settings) to 5.5 min (200 k-points, spin-polarised) on 4 vCPUs (Intel Xeon), summing to 27 min.", "Our DFT code, r²SCAN+rVV10 single point (18 atoms, 90 k-points, spin-polarised, light settings): 1.9 min on 16 vCPUs (AMD EPYC).", "Our DFT code, r²SCAN+rVV10 relaxation, 2 runs (18 atoms, 90 k-points): 57 s (4 steps) and 5.2 min (spin-polarised, 5 steps) on 4 vCPUs (Intel Xeon).", "Our DFT code, r²SCAN+rVV10 single point with band energies (18 atoms, 200 k-points, bands at 122 k-points, spin-polarised): 6 s on one H100 GPU.", "Our DFT code, r²SCAN+rVV10 single point with band energies, 2 runs (18 atoms, 200 k-points, spin-polarised): 2.5 min (bands at 20 k-points) and 2.7 min (bands at 21 k-points) on 4 vCPUs (Intel Xeon 6975P-C).", "Our DFT code, r²SCAN+rVV10 single point with density of states (18 atoms, 48 k-points, 384-point k-mesh for the density of states, spin-polarised): 2.1 min on 4 vCPUs (Intel Xeon 6975P-C).", "Our DFT code, r²SCAN+rVV10+SOC single point with density of states (18 atoms, 48 k-points, 384-point k-mesh for the density of states): 8.1 min on 16 vCPUs (AMD EPYC).", "Together these used 5.3 vCPU-hours and 6 s of an H100."]}}